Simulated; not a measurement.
{"formula": "GeS", "space_group": "Pnma", "property": "the band gap in LAK, TASK, mTASK or HLE17, semilocal stand-ins for a hybrid", "method": {"name": "a meta-GGA made for gaps, starting from the crystal as relaxed in r²SCAN+rVV10", "program": "VASP 6.6.1", "settings": {"functional": "HLE17"}, "run_in": "HLE17", "in_general": "Each meta-GGA is self-consistent on the ground state's structure and magnetic order, without spin–orbit coupling. In our tests against measured gaps, mean errors for s–p semiconductors and wide-gap insulators were: TASK +0.1 and −0.5 eV, mTASK +0.4 and +0.5, LAK −0.2 and −2.4, HLE17 −0.3 and −1.7, and r²SCAN −0.6 and −2.5. All were low for oxides with empty d shells, and TASK averaged −0.7 in oxides and fluorides. VASP gives the levels, and our own scripts find the band edges. Any check in GPAW calls Libxc through a wrapper of our own for LAK and HLE17, and makes some of its PAW files afresh.", "caveats": ["HLE17's authors scaled its exchange and correlation empirically, partly to match semiconductors' measured band gaps, and this crystal may have been among those used."]}, "values": {"band_gap_in_HLE17_in_eV": 1.74, "excess_of_the_least_direct_gap_over_the_band_gap_in_HLE17_in_eV": 0.07}, "structure": {"cell": {"a": 10.574, "b": 3.604, "c": 4.424}, "sites": [["Ge", "4c", 0.1244, 0.25, 0.1302], ["S", "4c", 0.3476, 0.25, 0.9902]], "relaxed_in": "r²SCAN+rVV10", "starting_structure": "a measured one from the Crystallography Open Database"}, "notes_on_the_results": {"notes": ["Band gap in HLE17, by VASP, on the structure that r²SCAN+rVV10 gave: 1.74 eV, indirect, from Γ to a point near k = (0, 0.37, 0). The least direct gap is 1.81 eV, at Γ. Here k is in the reciprocal axes of the conventional cell.", "Band gap in r²SCAN+rVV10 itself, by our DFT code in the ground state: 1.29 eV, direct, at Γ."]}, "run_times": {"this_calculation": ["VASP, HLE17 ground state and band-edge search (8 atoms, 60 k-points): 2.7 min on 16 vCPUs (AMD EPYC)."]}}